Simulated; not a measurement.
{"material": "amorphous Ta₆₆Nb₂₀Si₇Zr₇ oxide", "family": "amorphous high-κ oxides", "design": {"base": "Ta", "second": "Zr", "second_percent": 7, "third": "Nb", "third_percent": 20, "fourth": "Si", "fourth_percent": 7, "nitrogen": 0}, "nominal_atomic_percent": {"Nb": 5.83, "O": 70.85, "Si": 2.04, "Ta": 19.24, "Zr": 2.04}, "method": "One cell of this glass, which learned potentials quenched from the melt and DFT then relaxed. One cell's values scatter about the glass's. Springs kept the hot anions from pairing. So fast a quench leaves more disorder than a real glass has, and the composition may really crystallise or unmix. VASP then calculated the cells in r²SCAN+rVV10 at one k-point, without spin. A cell counts as relaxed if no force is over 0.15 eV/Å. A learned potential proposes how the ions follow a strain or a field, and directions in which it slides are pinned. That can leave one cell's modulus a fifth too high. The moduli are Voigt's averages, an upper bound. Neighbours are counted within 1.32 times the cation's usual distance to its three nearest anions, and their means are over the cations. The mean bond length averages each kind of bond's median. The formation energy is from the elements' crystals and molecules, whose runs had their own cutoff and k-meshes, with no correction. The electrons' responses are plain r²SCAN's. The spectrum is of independent electrons on a finer mesh, with the empty bands raised by HSE06's shift. Tauc's line is fitted where α is 30,000 to 200,000 per cm, and no gap is given where it ends well below the cells' lowest transitions. The index is at 633 nm, from ε∞ in a finite field, with that spectrum's dispersion.", "check_against_measurements": {"summary": "Against measurements on dense films and bulk glasses of oxides and oxynitrides, this method's mean error, and its root-mean-square error in a change, were: density 1% low and 5% (45 cases); Young's modulus 18% low and 21% (29 cases); index 1% high and 3% (34 cases); dielectric constant κ 3% low and 37% (76 cases); Tauc gap 13% low and 23% (31 cases, and 1 with no value). Over amorphous materials of all sorts, they were 1% high and 2% for 50 bond lengths, and 1% high and 13% for 53 coordination numbers. No formation energy or thermal conductivity was compared.", "properties": {"density": {"bar": "met", "least_change_taken_as_resolved": "12%"}, "Young's modulus": {"bar": "missed, with an error in a change of 21% (23% among films), against a bar of 11% and 64% for predicting no change", "least_change_taken_as_resolved": "26%"}, "refractive index": {"bar": "missed, with an error in a change of 4.1% among films, against a bar of 3.5% and 19% for predicting no change", "least_change_taken_as_resolved": "7%"}, "dielectric constant κ": {"bar": "missed, with an error in a change of 37% (45% among films), against a bar of 15% and 90% for predicting no change", "least_change_taken_as_resolved": "57%"}, "Tauc gap": {"bar": "missed, with an error in a change of 23%, against a bar of 9% and 39% for predicting no change", "least_change_taken_as_resolved": "26%"}, "mean bond length": {"bar": "missed, with an error in a change of 2.7% among films, against a bar of 2% and 22% for predicting no change", "least_change_taken_as_resolved": "4%"}, "mean coordination number": {"bar": "missed, with an error in a change of 13% (15% among films), against a bar of 10% and 69% for predicting no change", "least_change_taken_as_resolved": "17%"}}}, "atoms_in_the_cell": {"Nb": 6, "O": 68, "Si": 2, "Ta": 18, "Zr": 2}, "density_g_per_cm3": 6.034, "youngs_modulus_gpa": 71.902, "mean_coordination": 5.464, "mean_bond_length_angstrom": 1.947, "formation_energy_ev_per_atom": -3.008, "static_dielectric_constant": 14.925, "refractive_index": 2.031, "tauc_gap_ev": 4.426, "bulk_modulus_gpa": 63.217, "shear_modulus_gpa": 27.434, "electronic_dielectric_constant": 3.958, "hse06_gap_between_levels_at_gamma_ev": 4.553, "failures": [], "structure_from_the_learned_potential": {"cubic_cell_side_angstrom": 11.448, "positions_angstrom": {"Nb": [[0.136, 8.961, 8.479], [10.773, 6.375, 10.965], [10.934, 7.203, 5.331], [7.941, 1.916, 9.129], [3.0, 9.569, 6.715], [7.773, 6.478, 10.875]], "O": [[4.551, 3.188, 7.177], [1.22, 10.042, 9.592], [6.582, 5.24, 0.25], [8.526, 0.088, 9.3], [9.741, 2.506, 9.582], [9.213, 6.079, 9.739], [3.316, 8.716, 5.13], [3.097, 1.898, 1.693], [3.174, 11.01, 3.833], [10.132, 4.02, 2.12], [11.255, 10.975, 4.776], [4.297, 8.855, 8.279], [0.195, 7.602, 3.628], [1.877, 10.91, 6.353], [7.207, 5.562, 3.335], [10.085, 1.225, 1.772], [9.68, 8.97, 9.406], [3.36, 3.86, 3.524], [4.377, 10.11, 1.605], [9.41, 6.386, 4.872], [11.03, 3.81, 7.783], [2.23, 0.017, 0.368], [4.809, 7.53, 3.217], [7.634, 2.5, 7.468], [6.766, 0.359, 5.125], [4.389, 11.014, 7.082], [9.256, 1.086, 6.033], [8.026, 4.095, 5.584], [5.445, 10.072, 4.128], [4.178, 4.174, 1.065], [0.931, 1.423, 9.109], [8.286, 10.575, 0.39], [3.448, 1.686, 5.023], [1.697, 8.43, 7.54], [8.539, 10.624, 3.074], [0.161, 7.369, 9.565], [1.898, 3.904, 8.976], [10.878, 10.768, 7.877], [2.527, 4.294, 6.259], [4.575, 4.185, 9.706], [1.517, 3.965, 1.668], [5.168, 1.843, 0.086], [10.804, 4.043, 4.762], [0.943, 2.121, 5.984], [5.25, 0.88, 2.571], [6.547, 6.6, 9.174], [0.529, 5.99, 6.187], [0.365, 2.123, 11.398], [6.146, 0.912, 8.916], [9.236, 6.553, 0.694], [6.673, 9.596, 8.873], [2.12, 8.693, 2.386], [7.323, 8.191, 4.042], [7.408, 8.274, 11.04], [5.07, 5.253, 5.125], [10.744, 11.012, 11.263], [5.767, 2.52, 4.846], [8.45, 2.495, 3.739], [7.162, 3.055, 10.387], [8.486, 9.869, 5.914], [6.134, 7.378, 6.234], [11.048, 9.602, 2.058], [10.708, 8.648, 6.556], [4.031, 6.153, 7.862], [11.388, 4.652, 10.758], [4.355, 11.044, 10.461], [0.751, 1.819, 3.188], [0.349, 7.302, 0.921]], "Si": [[3.027, 3.49, 1.982], [0.549, 8.282, 2.192]], "Ta": [[0.877, 0.203, 10.579], [10.093, 10.884, 6.204], [5.191, 10.833, 8.811], [7.741, 2.268, 5.432], [4.089, 0.462, 0.856], [8.226, 9.826, 10.06], [5.444, 7.375, 7.945], [4.165, 3.61, 5.228], [6.113, 6.677, 4.287], [5.512, 3.705, 11.208], [3.773, 9.205, 3.149], [0.078, 3.098, 9.534], [11.436, 2.769, 1.778], [3.472, 4.348, 8.126], [0.501, 3.927, 6.173], [7.411, 10.013, 4.388], [9.753, 10.913, 1.532], [4.943, 0.613, 4.327]], "Zr": [[8.977, 4.502, 3.818], [1.525, 0.727, 4.69]]}}, "structure_relaxed_by_dft": {"cubic_cell_side_angstrom": 11.226, "positions_angstrom": {"Nb": [[0.162, 8.258, 8.803], [10.55, 5.842, 0.159], [10.516, 7.032, 5.525], [7.901, 1.529, 8.456], [2.671, 9.432, 6.682], [7.605, 6.101, 10.785]], "O": [[4.522, 3.544, 6.747], [1.108, 9.114, 10.095], [6.765, 4.578, 0.261], [7.82, 11.106, 9.5], [9.412, 2.136, 9.49], [9.089, 5.462, 9.942], [3.125, 8.608, 5.107], [3.025, 1.736, 1.297], [3.037, 10.948, 3.83], [10.083, 4.314, 1.841], [10.671, 0.133, 4.79], [4.478, 8.753, 7.501], [0.247, 7.645, 4.038], [1.285, 10.608, 6.149], [7.403, 5.812, 2.762], [9.736, 1.379, 1.495], [9.419, 8.477, 9.41], [3.114, 3.765, 3.145], [4.256, 9.894, 1.604], [8.867, 6.606, 4.852], [10.373, 3.604, 7.567], [2.528, 11.168, 10.775], [4.98, 7.561, 3.258], [7.706, 2.658, 6.872], [6.705, 0.818, 4.85], [3.527, 10.955, 7.632], [9.399, 0.758, 7.284], [7.282, 4.662, 4.952], [5.314, 10.118, 4.374], [4.233, 3.996, 0.799], [0.853, 1.326, 8.608], [8.222, 9.935, 0.665], [3.265, 1.878, 4.973], [1.738, 8.171, 7.639], [8.467, 10.721, 3.12], [0.166, 6.699, 9.919], [1.521, 3.96, 8.251], [11.138, 10.258, 8.365], [2.403, 4.702, 5.976], [4.142, 3.738, 9.421], [1.534, 3.882, 1.206], [5.404, 1.629, 0.048], [10.773, 4.932, 4.785], [0.785, 2.504, 5.633], [5.097, 0.888, 2.404], [6.589, 6.137, 9.056], [0.087, 6.121, 6.961], [0.505, 1.743, 10.96], [6.268, 0.489, 7.607], [9.011, 6.689, 0.83], [6.599, 8.914, 8.561], [2.184, 8.431, 2.522], [7.213, 8.351, 4.031], [6.928, 7.9, 10.921], [4.848, 5.446, 4.578], [10.554, 10.725, 11.062], [5.452, 2.805, 4.329], [8.762, 2.822, 3.962], [6.787, 2.757, 9.356], [8.513, 9.972, 5.916], [6.423, 6.944, 6.188], [10.957, 9.465, 2.224], [10.459, 8.558, 6.685], [4.055, 6.191, 7.955], [11.001, 4.042, 10.728], [4.992, 10.615, 10.22], [0.738, 1.856, 2.813], [0.314, 6.891, 1.471]], "Si": [[2.993, 3.34, 1.583], [0.606, 8.109, 2.498]], "Ta": [[0.799, 11.162, 9.991], [10.313, 10.624, 6.477], [5.206, 10.442, 8.395], [7.277, 2.772, 5.093], [4.108, 0.282, 0.61], [7.935, 9.31, 10.094], [5.698, 7.221, 7.817], [3.852, 3.914, 4.847], [6.452, 6.559, 4.176], [5.509, 3.365, 10.701], [3.822, 9.027, 3.278], [11.126, 2.863, 9.189], [11.181, 2.728, 1.337], [3.375, 4.445, 7.872], [0.456, 4.185, 6.343], [7.378, 10.146, 4.469], [9.654, 10.727, 1.554], [4.746, 0.828, 4.153]], "Zr": [[9.026, 4.798, 3.586], [1.351, 0.925, 4.506]]}}, "run_times": ["melt and quench on the learned potential PET-MAD-S 1.6 (with VASP's single points, to correct its pressure), 6 runs (96 to 103 atoms): 6,066 to 8,705 s each on 4 vCPUs (AMD EPYC).", "r²SCAN+rVV10 relaxation in VASP, 6 runs (96 to 103 atoms): 349 to 2,021 s each on 16 vCPUs (AMD EPYC, Intel Xeon).", "r²SCAN response to a field in VASP, 4 runs (96 to 103 atoms): 1,485 to 3,890 s each on 16 vCPUs (AMD EPYC, Intel Xeon).", "r²SCAN response to a field in VASP (again, by damped steps, as the Born charges had missed their sum rule), 2 runs (103 atoms): 2,934 to 4,761 s each on 16 vCPUs (AMD EPYC).", "r²SCAN+rVV10 force constants in VASP, 4 runs (96 to 103 atoms): 326 to 1,117 s each on 16 vCPUs (AMD EPYC, Intel Xeon).", "r²SCAN+rVV10 elastic constants in VASP, 6 runs (96 to 103 atoms): 534 to 2,437 s each on 16 vCPUs (AMD EPYC, Intel Xeon).", "HSE06 levels in VASP, 4 runs (96 to 103 atoms): 254 to 426 s each on 16 vCPUs (AMD EPYC, Intel Xeon).", "r²SCAN optical spectrum in VASP, 4 runs (96 to 103 atoms): 497 to 1,104 s each on 16 vCPUs (AMD EPYC, Intel Xeon)."]}